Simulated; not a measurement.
{"series": "Responses to fields and strains: Hf0.5Zr0.5O2 with 2n Ga on cation sites and n anion vacancies, in a cell of 32 formula units, as a (001) film at +2% strain", "what_changes": "the number n", "about": "These values are gathered from the members' own records, and the series may have further members that aren't given here. A pair of members is compared in the methods that have both. The methods disagree on it if two put it in opposite orders, each by more than any stated margin, and it's otherwise too close to tell if one is within that margin. Signs are counted likewise. A percentage is null where the mean size is within the margin. Agreement between methods doesn't show that they're right.", "quantities": [{"quantity": "the polar phase's static permittivity normal to the film", "methods_and_checks": ["DFT, for one domain at 0 K, from structures that the learned potential PET-MAD proposed. Each functional has its own relaxations. Against measurements, the static permittivity of stress-free cells in r²SCAN+rVV10 had errors of −31 to +145% (8 values) in HfO2 and its alloys and −11 to +27% (6 values) in ZrO2 and its alloys."], "members": [{"member": "n = 0 (Hf16Zr16O64)", "r²SCAN+rVV10": 25.7, "r²SCAN": 26.9, "PBEsol": 26.7, "LDA": 24.6}, {"member": "n = 1 (Hf15Zr15Ga2O63)", "r²SCAN+rVV10": 29.1, "r²SCAN": 30.7, "PBEsol": 29.9, "LDA": 28.3}, {"member": "n = 2 (Hf14Zr14Ga4O62)", "note": "In every method the polar cell lies 25 to 28% of the way from the pure phase to the tetragonal phase, so its piezoelectric constants can be far from an undistorted one's.", "r²SCAN+rVV10": 28.6, "LDA": 28.1}], "agreement": {"margin": 0.3, "all methods": {"on_each_member's_sign": {"agree": 3, "disagree": 0}, "on_each_pair's_order": {"agree": 2, "disagree": 0, "too_close_to_tell": 1}}, "LDA against r²SCAN+rVV10": {"on_each_member's_sign": {"agree": 3, "disagree": 0}, "on_each_pair's_order": {"agree": 2, "disagree": 0, "too_close_to_tell": 1}, "mean_difference": -0.8, "mean_absolute_difference_as_percent_of_the_mean_size": 2.9, "mean_absolute_difference_in_changes_between_members_as_percent_of_their_mean_size": 17.6}, "r²SCAN against r²SCAN+rVV10": {"on_each_member's_sign": {"agree": 2, "disagree": 0}, "on_each_pair's_order": {"agree": 1, "disagree": 0}, "mean_difference": 1.4, "mean_absolute_difference_as_percent_of_the_mean_size": 5.1, "mean_absolute_difference_in_changes_between_members_as_percent_of_their_mean_size": 11.8}, "PBEsol against r²SCAN+rVV10": {"on_each_member's_sign": {"agree": 2, "disagree": 0}, "on_each_pair's_order": {"agree": 1, "disagree": 0}, "mean_difference": 0.9, "mean_absolute_difference_as_percent_of_the_mean_size": 3.3, "mean_absolute_difference_in_changes_between_members_as_percent_of_their_mean_size": 5.9}}}, {"quantity": "the polar phase's e33, in C/m²", "methods_and_checks": ["DFT, for one domain at 0 K, from structures that the learned potential PET-MAD proposed. Each functional has its own relaxations. Signs are for an axis along the polarisation, as counted from the fluorite structure. This quantity wasn't checked against measurements in HfO2 or ZrO2."], "members": [{"member": "n = 0 (Hf16Zr16O64)", "r²SCAN+rVV10": -2.15, "r²SCAN": -2.11, "PBEsol": -2.08, "LDA": -2.17}, {"member": "n = 1 (Hf15Zr15Ga2O63)", "r²SCAN+rVV10": -1.83, "r²SCAN": -1.92, "PBEsol": -1.8, "LDA": -1.86}, {"member": "n = 2 (Hf14Zr14Ga4O62)", "note": "In every method the polar cell lies 25 to 28% of the way from the pure phase to the tetragonal phase, so its piezoelectric constants can be far from an undistorted one's.", "LDA": -1.73}]}, {"quantity": "the polar phase's d33 with its plane clamped, in pm/V", "methods_and_checks": ["DFT, for one domain at 0 K, from structures that the learned potential PET-MAD proposed. Each functional has its own relaxations. Signs are for an axis along the polarisation, as counted from the fluorite structure. This quantity wasn't checked against measurements in HfO2 or ZrO2."], "members": [{"member": "n = 0 (Hf16Zr16O64)", "r²SCAN+rVV10": -6.04, "r²SCAN": -5.87, "PBEsol": -6.06, "LDA": -6.19}, {"member": "n = 1 (Hf15Zr15Ga2O63)", "note": "Its own record lists a doubt. The polar phase's softest strain has a modulus of 43 GPa in r²SCAN+rVV10, 27 GPa in r²SCAN, 41 GPa in PBEsol and 53 GPa in LDA, so the constants d that involve it are uncertain.", "r²SCAN+rVV10": -5.11, "r²SCAN": -5.43, "PBEsol": -5.26, "LDA": -5.22}, {"member": "n = 2 (Hf14Zr14Ga4O62)", "note": "In every method the polar cell lies 25 to 28% of the way from the pure phase to the tetragonal phase, so its piezoelectric constants can be far from an undistorted one's.", "LDA": -5.08}]}, {"quantity": "the monoclinic phase's static permittivity normal to the film, with its long axis (when stress-free) in the film's plane and its twofold axis in the film's plane", "methods_and_checks": ["DFT, for one domain at 0 K, from structures that the learned potential PET-MAD proposed. Each functional has its own relaxations. Against measurements, the static permittivity of stress-free cells in r²SCAN+rVV10 had errors of −31 to +145% (8 values) in HfO2 and its alloys and −11 to +27% (6 values) in ZrO2 and its alloys."], "members": [{"member": "n = 0 (Hf16Zr16O64)", "r²SCAN+rVV10": 20.9, "r²SCAN": 21.4, "PBEsol": 22.1, "LDA": 21.0}, {"member": "n = 1 (Hf15Zr15Ga2O63)", "r²SCAN+rVV10": 20.6, "r²SCAN": 20.9, "PBEsol": 21.6, "LDA": 20.6}, {"member": "n = 2 (Hf14Zr14Ga4O62)", "r²SCAN+rVV10": 19.9, "r²SCAN": 20.3, "PBEsol": 20.9, "LDA": 19.9}], "agreement": {"margin": 0.2, "all methods": {"on_each_member's_sign": {"agree": 3, "disagree": 0}, "on_each_pair's_order": {"agree": 3, "disagree": 0}}, "r²SCAN against r²SCAN+rVV10": {"on_each_member's_sign": {"agree": 3, "disagree": 0}, "on_each_pair's_order": {"agree": 3, "disagree": 0}, "mean_difference": 0.4, "mean_absolute_difference_as_percent_of_the_mean_size": 2.0, "mean_absolute_difference_in_changes_between_members_as_percent_of_their_mean_size": 20.0}, "PBEsol against r²SCAN+rVV10": {"on_each_member's_sign": {"agree": 3, "disagree": 0}, "on_each_pair's_order": {"agree": 3, "disagree": 0}, "mean_difference": 1.07, "mean_absolute_difference_as_percent_of_the_mean_size": 5.2, "mean_absolute_difference_in_changes_between_members_as_percent_of_their_mean_size": 20.0}, "LDA against r²SCAN+rVV10": {"on_each_member's_sign": {"agree": 3, "disagree": 0}, "on_each_pair's_order": {"agree": 3, "disagree": 0}, "mean_difference": 0.0333, "mean_absolute_difference_as_percent_of_the_mean_size": 0.2, "mean_absolute_difference_in_changes_between_members_as_percent_of_their_mean_size": 10.0}}}]}